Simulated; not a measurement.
{"formula": "Li2Cr2O7·2H2O", "space_group": "Cc", "property": "electric field gradients and quadrupole couplings", "method": {"name": "r²SCAN", "program": "dft", "known_error": "In our tests on 74 crystals, 83 quadrupole couplings of various elements lay typically 10% from the measured ones, and within 25% four times in five, though small ones can be far off."}, "notes": ["The gradients are for atoms at rest. Vzz is the tensor's principal value of largest size. A coupling is the size of eQVzz/h, for the isotope's tabulated quadrupole moment Q (Stone, IAEA, INDC(NDS)-0833, 2021). A site's number counts its element's sites in the structure's order.", "Our tests had no ²H. Where water or a CH₃, NH₃ or NH₄ group turns, a measured coupling is an average, and can be far smaller.", "The remaining notes are on the crystal's structure and ground state.", "In a chromate or an alkali metal's vanadate, the gap in r²SCAN can be too wide, as four were by 15 to 23% in our tests."], "caution": "Some of these results are doubtful; see the notes after them.", "structure": {"cell": {"a": 12.227, "b": 7.41, "c": 9.177, "beta": 100.2}, "sites": [["Li", "4a", 0, 0.0692, 0], ["Li", "4a", 0.2452, 0.4198, 0.2937], ["Cr", "4a", 0.1752, 0.1489, 0.7724], ["Cr", "4a", 0.3702, 0.186, 0.0387], ["O", "4a", 0.075, 0.193, 0.858], ["O", "4a", 0.1044, 0.3679, 0.3304], ["O", "4a", 0.1362, 0.0073, 0.6421], ["O", "4a", 0.2231, 0.332, 0.7093], ["O", "4a", 0.2859, 0.0546, 0.9002], ["O", "4a", 0.2959, 0.3084, 0.1269], ["O", "4a", 0.3472, 0.3191, 0.4765], ["O", "4a", 0.4504, 0.3164, 0.9617], ["O", "4a", 0.4404, 0.0419, 0.1448], ["H", "4a", 0.0462, 0.4384, 0.27], ["H", "4a", 0.0658, 0.2946, 0.3925], ["H", "4a", 0.3053, 0.3336, 0.5574], ["H", "4a", 0.3419, 0.1907, 0.4542]], "relaxed_in": "r²SCAN", "starting_structure": "a calculated one from the Materials Cloud three-dimensional crystals database, as copied in the data set Massive Atomic Diversity"}, "values": {"sites": {"Li1": {"Vzz_1e21_V_per_m2": 0.141, "asymmetry": 0.65, "Vzz_axis": "at 60° to its shortest bond (to O)", "isotope": "7Li", "quadrupole_coupling_size_MHz": 0.136, "highest_NQR_line_MHz": 0.073}, "Li2": {"Vzz_1e21_V_per_m2": 0.11, "asymmetry": 0.93, "Vzz_axis": "at 74° to its shortest bond (to O)", "isotope": "7Li", "quadrupole_coupling_size_MHz": 0.107, "highest_NQR_line_MHz": 0.061}, "Cr1": {"Vzz_1e21_V_per_m2": 4.04, "asymmetry": 0.12, "isotope": "53Cr", "quadrupole_coupling_size_MHz": 14.6, "highest_NQR_line_MHz": 7.34}, "Cr2": {"Vzz_1e21_V_per_m2": 3.71, "asymmetry": 0.18, "isotope": "53Cr", "quadrupole_coupling_size_MHz": 13.5, "highest_NQR_line_MHz": 6.77}, "O1": {"Vzz_1e21_V_per_m2": -4.29, "asymmetry": 0.45, "isotope": "17O", "quadrupole_coupling_size_MHz": 2.66, "highest_NQR_line_MHz": 0.769}, "O2": {"Vzz_1e21_V_per_m2": -14.4, "asymmetry": 0.78, "isotope": "17O", "quadrupole_coupling_size_MHz": 8.92, "highest_NQR_line_MHz": 2.44}, "O3": {"Vzz_1e21_V_per_m2": -4.75, "asymmetry": 0.78, "isotope": "17O", "quadrupole_coupling_size_MHz": 2.94, "highest_NQR_line_MHz": 0.806}, "O4": {"Vzz_1e21_V_per_m2": -4.65, "asymmetry": 0.65, "isotope": "17O", "quadrupole_coupling_size_MHz": 2.88, "highest_NQR_line_MHz": 0.807}, "O5": {"Vzz_1e21_V_per_m2": 5.69, "asymmetry": 0.79, "isotope": "17O", "quadrupole_coupling_size_MHz": 3.52, "highest_NQR_line_MHz": 0.965}, "O6": {"Vzz_1e21_V_per_m2": -4.66, "asymmetry": 0.62, "isotope": "17O", "quadrupole_coupling_size_MHz": 2.89, "highest_NQR_line_MHz": 0.813}, "O7": {"Vzz_1e21_V_per_m2": -13.6, "asymmetry": 0.81, "isotope": "17O", "quadrupole_coupling_size_MHz": 8.45, "highest_NQR_line_MHz": 2.3}, "O8": {"Vzz_1e21_V_per_m2": -4.7, "asymmetry": 0.75, "isotope": "17O", "quadrupole_coupling_size_MHz": 2.91, "highest_NQR_line_MHz": 0.801}, "O9": {"Vzz_1e21_V_per_m2": -4.69, "asymmetry": 0.72, "isotope": "17O", "quadrupole_coupling_size_MHz": 2.91, "highest_NQR_line_MHz": 0.805}, "H1": {"Vzz_1e21_V_per_m2": 3.73, "asymmetry": 0.14, "isotope": "2H", "quadrupole_coupling_size_MHz": 0.258, "highest_NQR_line_MHz": 0.203}, "H2": {"Vzz_1e21_V_per_m2": 3.91, "asymmetry": 0.12, "isotope": "2H", "quadrupole_coupling_size_MHz": 0.27, "highest_NQR_line_MHz": 0.211}, "H3": {"Vzz_1e21_V_per_m2": 3.49, "asymmetry": 0.12, "isotope": "2H", "quadrupole_coupling_size_MHz": 0.241, "highest_NQR_line_MHz": 0.188}, "H4": {"Vzz_1e21_V_per_m2": 3.84, "asymmetry": 0.11, "isotope": "2H", "quadrupole_coupling_size_MHz": 0.266, "highest_NQR_line_MHz": 0.206}}}, "ground_state": {"method": "r²SCAN", "program": "dft", "energy_above_hull_meV_per_atom": 23, "magnetic_order": "none"}, "notes_on_the_results": {"notes": ["Where the asymmetry is near 1, Vzz's sign and axis say little.", "The remaining notes are on the crystal's structure and ground state.", "The crystal lies 23 meV per atom above another structure of this formula, one from the Materials Project in space group C2/c."]}, "run_times": {"this_property": ["r²SCAN single point with electric field gradients (34 atoms, 100 k-points): 23 s on 16 vCPUs (AMD EPYC)."]}}